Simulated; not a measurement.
{"formula": "Nd2Fe12P7", "space_group": "P-6", "property": "plasma frequency and Fermi velocity", "method": {"name": "r²SCAN", "program": "Our DFT code and BoltzTraP2 26.3.1", "known_error": "In our tests on 28 metals, its plasma frequencies missed the measured ones by 13% in the median and were mostly too high, most of all in the magnets Fe and FeSn, at 1.7 and 2.6 times the measured."}, "notes": ["BoltzTraP2 interpolated the bands from 2052 irreducible k-points. The sums over the Fermi surface are at 300 K, without spin–orbit coupling, averaged over magnetic domains. The plasma frequency is Drude's, unscreened. All electrons are taken to have one mean free path λ, which isn't calculated. Correlations that make electrons heavier are left out.", "These are the figures of the magnetic order that is given, and can change much with that order.", "The remaining notes are on the crystal's structure and ground state.", "Nd is calculated as trivalent, with its 4f electrons held in the core, so their moment and levels are left out. Its PAW file is pslibrary's, regenerated with an added f projector that was set by agreement with VASP.", "r²SCAN puts the magnetic metals Cr, Fe and Co too low in energy beside many of their compounds, so one that has been made can seem unstable, most of all where that element is among its competing phases.", "r²SCAN can give a metal moments that are too large, or that the real one lacks, and can choose the wrong order."], "caution": "The crystal's structure or ground state is in some doubt; see the notes after the results.", "structure": {"cell": {"a": 9.393, "c": 3.624}, "sites": [["Nd", "1a", 0, 0, 0], ["Nd", "1d", "1/3", "2/3", 0.5], ["Fe", "3j", 0.0919, 0.3791, 0], ["Fe", "3j", 0.3982, 0.2207, 0], ["Fe", "3k", 0.0618, 0.7703, 0.5], ["Fe", "3k", 0.548, 0.1163, 0.5], ["P", "1e", "2/3", "1/3", 0], ["P", "3j", 0.071, 0.621, 0], ["P", "3k", 0.2671, 0.059, 0.5]], "relaxed_in": "r²SCAN", "starting_structure": "a measured one from the Crystallography Open Database"}, "values": {"plasma_frequency_eV": 0.95, "rms_fermi_velocity_1e5_m_per_s": 0.95, "resistivity_times_mean_free_path_1e-16_ohm_m2": 57.1, "lowest_plasma_frequency_eV": 0.84, "highest_plasma_frequency_eV": 1.13, "resistivity_times_mean_free_path_along_best_axis_1e-16_ohm_m2": 41.4, "resistivity_times_mean_free_path_along_worst_axis_1e-16_ohm_m2": 70.4}, "ground_state": {"method": "r²SCAN", "program": "our DFT code", "energy_above_hull_meV_per_atom": 69, "magnetic_order_without_4f_moments": "antiferromagnetic", "kind_of_order_is_decided_in_this_method": false}, "notes_on_the_results": {"notes": ["The plasma frequency is 0.84 eV in the ab plane and 1.13 along c, with a root mean square of 0.95. On their own k-mesh, these sums have 0.50 states per eV and atom at the Fermi level.", "The resistivity times λ is 70.4 × 10⁻¹⁶ Ω m² in the ab plane and 41.4 along c, with a harmonic mean of 57.1.", "The remaining notes are on the crystal's structure and ground state.", "An atom of Fe has a shortest bond of 2.46 Å, against 2.31 in the starting structure. So it may have ended in a higher spin state than the real crystal's, and then the structure, moments and gap aren't the real one's.", "The magnetic order is undecided, since the lowest states are too close to rank with confidence.", "A non-collinear magnetic order, of which none was calculated, is likely to be lower.", "In its magnetic order, a distortion strains the crystal by up to 0.4% and shifts atoms by up to 0.09 Å, which is averaged out in the structure that is given."]}, "run_times": {"this_property": ["Our DFT code, r²SCAN single point with band energies, 26 runs (42 atoms, 252 k-points, spin-polarised): from 4.1 min (bands at 44 k-points) to 9.7 min (bands at 205 k-points) on 16 vCPUs (AMD EPYC), summing to 3.0 h.", "BoltzTraP2, band interpolation and Boltzmann transport, 5 runs (42 atoms): from 4 s (34 bands, 110 irreducible k-points) to 45 s (36 bands, 2,052 irreducible k-points) on 4 vCPUs (Intel Xeon), summing to 69 s.", "Together these used 48 vCPU-hours."]}}